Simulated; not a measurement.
{"title": "A matched pair for the selective deposition of Mo: MoCl₅, with aniline as the inhibitor, on O-covered Mo and on SiO₂", "precursor": "MoCl₅ [molybdenum pentachloride]", "inhibitor": "aniline", "series": ["Selective deposition: MoCl₅ [molybdenum pentachloride], after aniline, on two surfaces. The first is each member in turn, and the second is amorphous SiO₂ with 4.1 OH per nm²"], "method": "Plane-wave PAW DFT, on periodic slabs. Learned potentials quenched any glass and proposed the poses and paths, and r²SCAN+rVV10 refined the lowest, so it gives the structures, bond lengths and charges. The other functionals' energies are single points on those structures, with hybrids only where the slab has a gap. A lower pose or path may exist, and only a few sorts of first reaction were searched. On a layer those were up to three sorts at what is left of the surface, and one attack on the inhibitor.", "known_errors": "Such calculations failed our test of whether they predict a measured selectivity. A kinetic rule, which we fixed beforehand, turned their energies into a call of growth on one surface, on the other, or with no selectivity. It was right for 22 of 50 published cases (44%), where always saying “no selectivity” is right for 25. Of the 25 selective cases it got 6 and had 3 backwards, and it called 9 of the other 25 selective. Where all the functionals agreed it was right for 19 of 38. On 24 further cases it got 11, as does that same guess. This tests the slabs, the energies and that rule together, and says nothing of any one energy's accuracy. The simpler comparisons of rates that are given here weren't tested themselves, and neither they nor the methods' agreement should be read as a forecast of whether or where a film grows. Each surface is one small, ideal patch, which is taken to stay as it is. A rate is that of the most reactive site that was found, however scarce, so a face with few such sites can seem as reactive as one with many. Steps, grain boundaries, dirt, later reactions, the precursor's decomposition in the gas and the growth of nuclei are left out, so a ratio of first steps' rates isn't a film's selectivity. This method's transition states missed our check against measurements: r²SCAN+rVV10 put 18 of 19, mostly of small molecules on silicon and metals, lower against the gas than experiments do, and was off by 0.38 eV on average (76% of their mean size, or 3.7 decades in a rate at 250 °C), and rev-vdW-DF2 by 0.30 eV (59%). A second check judged r²SCAN+rVV10's mean errors by pass marks that we fixed beforehand. Its measurements are mostly of small molecules, and its desorptions mostly of weakly bound ones, near 200 K. The 55 free-energy barriers to desorption from metals were 22% off, mostly too high, which passes, but is no better than guessing one value for all (rev-vdW-DF2 was 30% off, mostly too low, and misses). Without Au and Ag r²SCAN+rVV10's error is 32%, which would miss. The 31 on bare oxides and graphite were 18% off, which passes (rev-vdW-DF2 was 29% off, and misses). The 20 prefactors of desorption were 1.5 decades off, mostly too high, which only just passes, but is no better than guessing one value for all. The 16 free-energy barriers to a first reaction on metals were 26% off, mostly too low, which misses (rev-vdW-DF2 was 26% off, mostly too low, and misses). The 14 free-energy barriers to a layer's decomposition on metals were 51% off, mostly too high, which misses, and is no better than guessing one value for all (rev-vdW-DF2 was 50% off, and misses). The worst was four times too high, in a perfect layer that left its fragments no free site, and 3 more layers gave no value. The 10 chances that a precursor reacts at a collision were 4.2 decades off, too high in 8, which misses, and is no better than guessing one value for all (rev-vdW-DF2 was 4.0 decades off, too high in 8, and misses). About half of those references are our estimates from the dose that saturates a face, whereas the calculation is for its best site. The 12 chances that H₂ or CH₄ reacts at a collision with a metal were 1.6 decades off, too high in 12, which passes (rev-vdW-DF2 was 1.0 decades off, too high in 10, and passes). The 43 full layers' densities were 27% off, which misses. On metals the outcome was right for 42 of 43 molecules that react on heating, and 18 of 27 that leave whole, which misses. Another 5 of its slowest cases hadn't ended. No rate was checked for a precursor of Mo, Ru or Hf, on a native oxide, or for any precursor on a layer. The SiO₂ slab isn't in its lowest form. The values here count from the slab as it was prepared, unless they say otherwise.", "definitions": "Energies are electronic ones, in eV, with no zero-point term. A binding energy, a top and a reaction energy count from the surface and the molecule apart, and are negative where they lie lower. A reaction's top is its highest saddle, or what stands in for one, and its products may lie higher still. Its barrier is that top above the whole molecule's bound state, as it's given. No barrier was searched between that state and the gas or a path's start, so the desorption barrier is taken as the binding's size. A reaction's values are those of the site where its path was followed, and its product may lie lower at another. A table of the fastest reaction's rates takes each method's own fastest at each temperature. But on a layer each reaction's way in from the gas was followed too, and gives the top where it's the harder step. A star marks what is bound to the surface, and ·H a molecule or ligand that has taken up a hydrogen.", "rates": {"about": "Rates are by transition-state theory, from each named method's energies on r²SCAN+rVV10's structures, with a value for each temperature. The spread is the range of the methods' logarithms. rev-vdW-DF2 and optB88-vdW are close kin, so their agreement shows little. Gases are ideal, with their translation, rigid rotation, symmetry number and spin. Calculated vibrations are r²SCAN+rVV10's harmonic ones, of the whole molecule and of the surface's light atoms that it engages. A small imaginary one counts as real, and any under 50 cm⁻¹ is raised to that. Vibrations from the clean face are r²SCAN+rVV10's harmonic ones for the same sort of state without the inhibitor, so they leave out any entropy that crowding takes. Estimated vibrations come from a rule of ours, which turns a gas's rigid motions into soft vibrations and is fitted to calculated ones, so their prefactors are only typical ones. On 919 calculated states, most of them outside that fit, it misses the free energy's thermal part by 12% on average (about 13-fold in a rate at 280 °C), and by far more with bulky ligands, so it's shifted to match a like calculated state where there is one. Every site is taken to cover 0.2 nm², to match the calculated one, to ignore its neighbours and to trap each molecule that strikes it while it's empty. Desorption follows from that by detailed balance. “At once” marks a constant over kT/h, about 10¹³ s⁻¹, where this theory fails and no spread is given. A reaction's rate is how fast an unreacted site is converted for good, if that were its only reaction. A product can fall back until its by-product leaves, or until a further step uses it up, which is assumed to take a second. Only the time that a site spends unreacted is counted, so a rate can exceed that step's. A reaction with no barrier, whose product lies below the bound molecule, is taken straight from the gas, with no wait as that molecule, so its rate is an upper limit. An H atom that splits off an arriving molecule on a metal is assumed not to return. The rate includes the wait for a molecule, so it can't exceed the collisions, and methods that all reach that limit may still differ on the barrier. Tunnelling, other conformers and a weakly bound molecule's free gliding are left out, so the spread isn't the whole error. These are single steps on an ideal face, and not rates of growth.", "celsius": [250, 400, 550], "pressures_Pa": {"precursor": 10, "inhibitor": 100}}, "surfaces": {"O-covered Mo": {"is": "Mo(110), with half a layer of O in threefold hollows (2×1)", "note": "The pattern of O is borrowed from W(110).", "work_function_eV": {"r²SCAN+rVV10": 5.17}}, "SiO₂": {"is": "amorphous SiO₂ with 4.1 OH per nm²", "note": "This is one patch of 1.5 nm² of one glass, whose sites differ from each other and from other patches'. It has strained small rings, and hollows about 5 Å deep.", "slab's_band_edges_from_the_vacuum_eV": {"r²SCAN+rVV10": {"highest_filled": -8.15, "lowest_empty": -1.93}, "HSE06-D3(BJ)": {"highest_filled": -9.09, "lowest_empty": -1.75}}}}, "precursor_on_the_clean_surfaces": {"O-covered Mo": {"cell": "1.12 nm², 72 atoms before the gas, 3×3 k-points and 540 eV", "doubts": ["Some of these results are doubtful; see the notes after them."], "whole_molecule": {"held_by": "1 bond between its Mo and the face's O and 5 bonds between its Cl and the face's Mo", "shortest_distances_Å": {"its Mo to the face's O": 1.98, "its Cl to the face's Mo": 2.51}, "its_most_stretched_bond": "Mo–Cl, by 26%", "bader_charge_of_the_bound_molecule_e": -0.74, "binding_energy_eV": {"r²SCAN+rVV10": -3.36, "rev-vdW-DF2": -2.67, "optB88-vdW": -2.77, "spread": "0.69 eV (21%)"}, "vibrations": "calculated", "desorption": {"log10_prefactor_per_second_at_400_C": 17.4, "log10_rate_constant_per_second": {"r²SCAN+rVV10": [-13.5, -6.6, -2.2], "rev-vdW-DF2": [-6.9, -1.5, 2.0], "optB88-vdW": [-7.9, -2.2, 1.4], "spread": [6.6, 5.1, 4.2]}}}, "fastest_reaction_by_r²SCAN+rVV10_at_400_C": {"equation": "MoCl₅ → MoCl₄* + Cl*", "doubts": ["Some of these results are doubtful; see the notes after them."], "sort": "scission of its Mo–Cl bond", "bader_charge_of_the_gas's_atoms_at_its_end_e": -0.71, "reaction_energy_eV": {"r²SCAN+rVV10": -4.37, "rev-vdW-DF2": -3.62, "optB88-vdW": -3.72, "spread": "0.75 eV (17%)"}, "vibrations": "calculated", "notes_on_the_results": {"doubts": ["No barrier was found on the path to its product, so its rate is an upper limit.", "Its path starts from a shallow minimum 0.86 eV above the bound molecule in r²SCAN+rVV10, so a molecule that has settled needs at least that much."]}}, "notes_on_the_results": {"doubts": ["The face has rearranged under the bound molecule, in that 2 of its Mo–O bonds parted. The binding includes that, and no barrier to it was searched for.", "The bound molecule has a bond far longer than in the gas (Mo–Cl, by 26%), so it's only loosely called whole."]}}, "SiO₂": {"cell": "1.45 nm², 101 atoms before the gas, 1×1 k-points and 540 eV", "whole_molecule": {"held_by": "1 bond between its Mo and the face's O and 1 hydrogen bond between its Cl and the face's H", "shortest_distances_Å": {"its Mo to the face's O": 2.28, "its Cl to the face's H": 2.11}, "bader_charge_of_the_bound_molecule_e": -0.04, "binding_energy_eV": {"r²SCAN+rVV10": -1.08, "rev-vdW-DF2": -0.9, "optB88-vdW": -1.18, "HSE06-D3(BJ)": -1.15, "spread": "0.28 eV (26%)"}, "vibrations": "calculated", "desorption": {"log10_prefactor_per_second_at_400_C": 17.6, "log10_rate_constant_per_second": {"r²SCAN+rVV10": [8.3, 10.4, 11.7], "rev-vdW-DF2": [10.0, 11.7, 12.8], "optB88-vdW": [7.4, 9.7, 11.1], "HSE06-D3(BJ)": [7.6, 9.9, 11.3], "spread": [2.6, 2.0, 1.7]}}}, "fastest_reaction_by_r²SCAN+rVV10_at_400_C": {"equation": "O–H* + MoCl₅ → O–MoCl₄* + HCl", "doubts": ["Some of these results are doubtful; see the notes after them."], "sort": "exchange of its Cl with the face's O–H", "lengths_at_its_top_Å": {"O–H, parting": 1.83, "H–Cl, forming": 1.31, "Mo–O, forming": 1.96}, "reaction_energy_with_the_by_product_in_the_gas_eV": {"r²SCAN+rVV10": -0.2, "rev-vdW-DF2": -0.15, "optB88-vdW": -0.4, "HSE06-D3(BJ)": -0.35, "spread": "0.25 eV (125%)"}, "the_same_with_the_product_settled_to_a_lower_form_which_the_rates_do_not_use_eV": {"r²SCAN+rVV10": -0.67, "rev-vdW-DF2": -0.5, "optB88-vdW": -0.65, "HSE06-D3(BJ)": -0.72, "spread": "0.22 eV (33%)"}, "desorption_barrier_of_the_by_product_eV": {"r²SCAN+rVV10": 0.34, "rev-vdW-DF2": 0.31, "optB88-vdW": 0.4, "HSE06-D3(BJ)": 0.37, "spread": "0.09 eV (26%)"}, "vibrations": "calculated", "log10_prefactor_per_second_at_400_C": 13.3, "notes_on_the_results": {"doubts": ["Another proposed path, which might be lower, came to nothing in DFT."]}}, "other_reactions": [{"equation": "MoCl₅ → MoCl₄* + Cl*", "no_result": "DFT followed it, but its top, its product or its rate was unsound, so its values are left out. As calculated it wasn't clearly faster than those that are given, though it might be."}]}}, "inhibitor_on_the_clean_surfaces": {"O-covered Mo": {"cell": "1.12 nm², 72 atoms before the gas, 3×3 k-points and 540 eV", "whole_molecule": {"held_by": "1 bond between its N and the face's Mo", "shortest_distances_Å": {"its N to the face's Mo": 2.4}, "its_most_stretched_bond": "N–C, by 3%", "bader_charge_of_the_bound_molecule_e": 0.15, "binding_energy_eV": {"r²SCAN+rVV10": -1.38, "rev-vdW-DF2": -1.22, "optB88-vdW": -1.35, "spread": "0.16 eV (12%)"}, "vibrations": "calculated", "desorption": {"log10_prefactor_per_second_at_400_C": 17.7, "log10_rate_constant_per_second": {"r²SCAN+rVV10": [5.8, 8.5, 10.1], "rev-vdW-DF2": [7.4, 9.7, 11.1], "optB88-vdW": [6.1, 8.7, 10.3], "spread": [1.6, 1.2, 1.0]}}}, "fastest_reaction_by_r²SCAN+rVV10_at_400_C": {"equation": "aniline → NHPh* + H*, by N–H scission, with the H going to the face's O", "doubts": ["Some of these results are doubtful; see the notes after them."], "sort": "scission of its N–H bond at the face's O", "lengths_at_its_top_Å": {"N–H, parting": 1.41, "H–O, forming": 1.11}, "bader_charge_of_the_gas's_atoms_at_its_end_e": 0.19, "reaction_energy_eV": {"r²SCAN+rVV10": -0.98, "rev-vdW-DF2": -0.76, "optB88-vdW": -0.84, "spread": "0.22 eV (22%)"}, "vibrations": "calculated and estimated", "log10_prefactor_per_second_at_400_C": 12.8, "notes_on_the_results": {"doubts": ["By r²SCAN+rVV10 at 400 °C its H could return within a second, so its rate holds only if that H is carried off.", "Its reaction energy is that of a lower form of the product, to which no way was calculated."]}}, "other_reactions": [{"equation": "aniline → NHPh* + H*, by N–H scission, on the face's metal atoms", "r²SCAN+rVV10": {"reaction_energy_eV": -1.77}}, {"equation": "aniline → C₆H₆N* + H*, by C–H scission, with the H going to the face's O", "r²SCAN+rVV10": {"reaction_energy_eV": -0.81}, "notes_on_the_results": {"doubts": ["At 400 °C its product mostly falls back."]}}, {"equation": "aniline → C₆H₆N* + H*, by C–H scission, on the face's metal atoms", "doubts": ["Some of these results are doubtful; see the notes after them."], "r²SCAN+rVV10": {"reaction_energy_eV": -1.18}, "notes_on_the_results": {"doubts": ["Its reaction energy is that of a lower form of the product, to which no way was calculated."]}}]}, "SiO₂": {"cell": "1.45 nm², 101 atoms before the gas, 1×1 k-points and 540 eV", "whole_molecule": {"held_by": "1 hydrogen bond between its N and the face's H", "shortest_distances_Å": {"its N to the face's H": 1.73}, "bader_charge_of_the_bound_molecule_e": 0.11, "binding_energy_eV": {"r²SCAN+rVV10": -1.13, "rev-vdW-DF2": -1.03, "optB88-vdW": -1.3, "HSE06-D3(BJ)": -1.16, "ωB97M-V": -1.17, "spread": "0.27 eV (24%)"}, "vibrations": "calculated", "desorption": {"log10_prefactor_per_second_at_400_C": 17.1, "log10_rate_constant_per_second": {"r²SCAN+rVV10": [7.5, 9.6, 11.0], "rev-vdW-DF2": [8.5, 10.4, 11.6], "optB88-vdW": [5.8, 8.4, 9.9], "HSE06-D3(BJ)": [7.2, 9.4, 10.8], "ωB97M-V": [7.1, 9.4, 10.8], "spread": [2.7, 2.0, 1.7]}}}, "fastest_reaction_by_r²SCAN+rVV10_at_400_C": {"equation": "OH* + aniline → NHPh* + H₂O", "doubts": ["Some of these results are doubtful; see the notes after them."], "sort": "condensation of its N–H with the face's O–H group", "lengths_at_its_top_Å": {"N–H, parting": 1.34, "O–H, parting": 1.34, "Si–N, forming": 1.85, "H–O, forming": 1.18}, "desorption_barrier_of_the_by_product_eV": {"r²SCAN+rVV10": 0.5, "rev-vdW-DF2": 0.38, "optB88-vdW": 0.46, "HSE06-D3(BJ)": 0.39, "ωB97M-V": 0.47, "spread": "0.12 eV (24%)"}, "vibrations": "calculated", "log10_prefactor_per_second_at_400_C": 11.8, "notes_on_the_results": {"doubts": ["An approximate top stands in for its transition state, so its rate is rough.", "Its top is a saddle that a separate search of ours found, and wasn't converged again here."]}}, "other_reactions": [{"equation": "aniline → NHPh* + H*, by N–H scission, opening one of the face's Si–O bonds", "r²SCAN+rVV10": {"reaction_energy_eV": -0.46}, "notes_on_the_results": {"doubts": ["At 400 °C its product mostly falls back."]}}]}}, "inhibitor_layers": {"O-covered Mo": {"form": "a layer of C₆H₆N from aniline, held by N–Mo bonds (aniline → C₆H₆N* + ½ H₂)", "molecules_in_the_cell": 7, "molecules_per_nm2": 3.9, "height_Å": 5.0, "bonds_to_the_face": {"N–Mo": {"for_each_molecule": 2.0, "mean_Å": 2.18}}, "share_of_the_face_hidden_from_above": 0.95, "widest_opening_from_above_Å": 1.2, "widest_opening_with_one_missing_Å": 2.1, "energy_of_adding_the_first_eV": {"r²SCAN+rVV10": -1.37, "rev-vdW-DF2": -1.2, "optB88-vdW": -1.28, "spread": "0.17 eV (12%)"}}, "SiO₂": {"form": "a layer of C₆H₆N from aniline, held by N–Si bonds, in place of some of the face's OH (aniline + OH* → C₆H₆N* + H₂O)", "molecules_in_the_cell": 5, "molecules_per_nm2": 3.4, "height_Å": 3.9, "bonds_to_the_face": {"N–Si": {"mean_Å": 1.7}}, "hydrogen_bonds": {"the face's O–H to its N": {"for_each_molecule": 0.2, "mean_Å": 1.78}, "its N–H to the face's O": {"for_each_molecule": 0.2, "mean_Å": 2.17}}, "share_of_the_face_hidden_from_above": 0.81, "widest_opening_from_above_Å": 3.2, "widest_opening_with_one_missing_Å": 4.3, "energy_of_adding_the_first_eV": {"r²SCAN+rVV10": 0.11, "rev-vdW-DF2": 0.12, "optB88-vdW": -0.07, "HSE06-D3(BJ)": -0.05, "ωB97M-V": 0.0, "spread": "0.19 eV (173%)"}, "notes_on_the_results": {"doubts": ["By r²SCAN+rVV10 this form wouldn't be taken up in 100 s at 100 Pa and then stay for a second, between 100 and 300 °C, so the layer may not form.", "At 200 °C, with the inhibitor at 100 Pa and what it gives off at 0.1 Pa, this layer's free energy is about 0.4 eV a cell above that of a layer of 1 molecule, by r²SCAN+rVV10 and a lone molecule's thermal terms. So it would fill only with more of the inhibitor, or less of that gas."]}}}, "precursor_on_a_full_layer": {"O-covered Mo": {"cell": "1.82 nm², with 208 atoms in the slab and its layer, 2×2 k-points and a cutoff of 540 eV", "doubts": ["Some of these results are doubtful; see the notes after them."], "whole_molecule": {"held_by": "the charge that it has traded with the surface, with no bond or hydrogen bond, going by distances", "shortest_distances_Å": {"its Cl to an inhibitor's H": 2.64}, "height_of_its_Mo_above_the_undisturbed_layer's_highest_heavy_atom_Å": 2.3, "bader_charge_of_the_bound_molecule_e": -0.59, "binding_energy_eV": {"r²SCAN+rVV10": -1.18, "rev-vdW-DF2": -0.94, "optB88-vdW": -1.14, "spread": "0.24 eV (20%)"}, "vibrations": "estimated", "desorption": {"log10_prefactor_per_second_at_400_C": 16.8, "log10_rate_constant_per_second": {"r²SCAN+rVV10": [6.8, 9.1, 10.5], "rev-vdW-DF2": [9.1, 10.9, 12.0], "optB88-vdW": [7.2, 9.4, 10.7], "spread": [2.3, 1.8, 1.5]}}}, "notes_on_the_results": {"doubts": ["The bound precursor is partly or wholly an ion, with no bond to the face or the layer. Such ions repel, so this binding holds only for about one to a cell, and doesn't show that they would fill the sites. No hybrid checked that transfer of charge, which semilocal functionals tend to overstate."]}}, "SiO₂": "It wasn't calculated, since this layer isn't shown to stay at any of these temperatures, by any of the methods."}, "precursor_on_a_layer_with_one_molecule_missing": {"O-covered Mo": {"cell": "1.82 nm², with 195 atoms in the slab and its layer, 2×2 k-points and a cutoff of 540 eV", "doubts": ["Some of these results are doubtful; see the notes after them."], "not_searched": ["No further reaction was searched, since in the learned potential the precursor reacts freely with the face itself."], "whole_molecule": {"held_by": "the charge that it has traded with the surface, with hydrogen bonding of its Cl to an inhibitor's H", "shortest_distances_Å": {"its Cl to an inhibitor's H": 2.59}, "height_of_its_Mo_above_the_undisturbed_layer's_highest_heavy_atom_Å": 1.0, "bader_charge_of_the_bound_molecule_e": -0.69, "binding_energy_eV": {"r²SCAN+rVV10": -1.36, "rev-vdW-DF2": -1.04, "optB88-vdW": -1.32, "spread": "0.32 eV (24%)"}, "vibrations": "estimated", "desorption": {"log10_prefactor_per_second_at_400_C": 16.8, "log10_rate_constant_per_second": {"r²SCAN+rVV10": [5.1, 7.7, 9.4], "rev-vdW-DF2": [8.2, 10.2, 11.4], "optB88-vdW": [5.5, 8.1, 9.7], "spread": [3.1, 2.5, 2.0]}}}, "fastest_reaction_by_r²SCAN+rVV10_at_400_C": {"equation": "MoCl₅ → MoCl₄* + Cl*", "doubts": ["Some of these results are doubtful; see the notes after them."], "sort": "scission of its Mo–Cl bond", "reaction_energy_eV": {"r²SCAN+rVV10": -2.2, "rev-vdW-DF2": -1.54, "optB88-vdW": -1.69, "spread": "0.66 eV (30%)"}, "vibrations": "from the clean face and estimated", "notes_on_the_results": {"doubts": ["No barrier was found on the path to its product. By r²SCAN+rVV10 at 400 °C its product mostly falls back, so its rate rests on the assumed further step, and would be higher if that is quicker.", "That nothing hinders its way from the gas is the learned potential's finding alone."]}}, "other_reactions": [{"equation": "MoCl₅ → its products* (Mo–Cl parted)", "doubts": ["Some of these results are doubtful; see the notes after them."], "r²SCAN+rVV10": {"reaction_energy_eV": -1.73}, "notes_on_the_results": {"doubts": ["No barrier was found.", "At 400 °C its product mostly falls back.", "That nothing hinders its way from the gas is the learned potential's finding alone."]}}], "notes_on_the_results": {"doubts": ["The bound precursor is partly or wholly an ion, with no bond to the face or the layer. Such ions repel, so this binding holds only for about one to a cell, and doesn't show that they would fill the sites. No hybrid checked that transfer of charge, which semilocal functionals tend to overstate."]}}, "SiO₂": "It wasn't calculated, since this layer isn't shown to stay at any of these temperatures, by any of the methods."}, "comparison": {"about": "These are calculated steps on ideal slabs, and no forecast of whether or where a film grows, even where the methods agree. A rule that we built on such steps called 22 of 50 published cases of selective deposition rightly (44%), where always saying “no selectivity” gets 25. What follows comes from the same states as the rates above. The precursor's uptake is how often an empty site gains it for at least a second. Where the bound molecule stays that long, every collision is assumed to count, less any that a calculated saddle before that state turns back. Otherwise it's the collisions times the chance of its likeliest reaction that leaves its central atom there. It has a range where a product can fall back or carry that atom off, or where the whole molecule, if it ignored its neighbours, would fill most sites but leaves within a second, as the further step that uses that state up takes a second or no time. Where r²SCAN+rVV10 has a by-product leave within that second, its calculated exit is the further step, and gives no range. By our own criterion the inhibitor stays where a lone molecule takes the layer's form within 100 s at 100 Pa, and then can't return to the gas within a second. A form that loses an H to a metal, or an acidic one to a bare metallic nitride's N or a metal's adsorbed O (whose hop to the metal is assumed), stays instead unless it's over 0.2 eV uphill in free energy, with that H adsorbed or gone as H₂ at 0.1 Pa, and always where we lack the H's energy. The layer is then taken to be complete, unless heat removes one of its molecules, or takes one over the top of a scission on a metal (other than a β hydrogen's), within a second, which may only thin it, and the precursor then has no rate. Nor has it where a form that wouldn't last crosses such a top, or loses one of two fragments other than H, sooner than it returns to the gas. Otherwise, where no form stays the surface is taken to be clean, though a few molecules may still break there, and where only another form does, whose layer wasn't calculated, the precursor has no rate. A layer is full by our own cut-off on what a further molecule gains, and a missing molecule's site is as it was before the inhibitor came. Further bonds, cross-links and reactions of a molecule's leftover ligands are left out, and only a few sorts of loss were searched. A form that has given off a by-product is assumed not to return, though on a hydroxylated oxide it might, by taking a neighbouring OH's proton.", "the_inhibitor's_fate": {"O-covered Mo": {"note": "These leave out its decomposition, which has no calculated rate.", "r²SCAN+rVV10": ["stays unless it decomposes", "stays unless it decomposes", "stays but may not fill its layer"], "rev-vdW-DF2": ["stays unless it decomposes", "stays but may not fill its layer", "stays but may not fill its layer"], "optB88-vdW": ["stays unless it decomposes", "stays unless it decomposes", "stays but may not fill its layer"]}, "SiO₂": {"r²SCAN+rVV10": ["reacts too slowly to stay", "reacts too slowly to stay", "reacts too slowly to stay"], "rev-vdW-DF2": ["reacts too slowly to stay", "reacts too slowly to stay", "reacts too slowly to stay"], "optB88-vdW": ["reacts too slowly to stay", "reacts too slowly to stay", "reacts too slowly to stay"], "HSE06-D3(BJ)": ["reacts too slowly to stay", "reacts too slowly to stay", "reacts too slowly to stay"], "ωB97M-V": ["reacts too slowly to stay", "reacts too slowly to stay", "reacts too slowly to stay"]}}, "log10_of_the_precursor's_uptake_on_O-covered Mo_over_that_on_SiO₂": {"without the inhibitor": {"r²SCAN+rVV10": [1.0, 1.8, 2.2], "rev-vdW-DF2": [2.0, 2.5, 2.8], "optB88-vdW": [0.0, 0.4, 1.0], "spread": [2.0, 2.1, 1.8]}}, "at_400_C": {"the inhibitor": "By r²SCAN+rVV10, on O-covered Mo the inhibitor stays unless it decomposes, and on SiO₂ it reacts too slowly to stay. On O-covered Mo the layer's form lasts only if the H that it loses is carried off. On O-covered Mo no rate is given for the layer's loss by heat or H₂. On SiO₂ the inhibitor would react in about 10^3.9 s, so a longer dose or a slightly lower barrier would leave some of it. On SiO₂ the inhibitor's own barrier is rough, as its top is no saddle.", "without the inhibitor": "By r²SCAN+rVV10, on O-covered Mo the precursor binds by 3.4 eV and stays, and is assumed to be taken up at every collision, which is an upper limit, as any barrier on its way in is left out. On O-covered Mo its bound state already has a bond far longer than in the gas, and so is partly reacted. On O-covered Mo the face has to rearrange to reach its bound state. On SiO₂ the precursor is taken up by reacting (O–H* + MoCl₅ → O–MoCl₄* + HCl), at about 10^2 s⁻¹. On SiO₂ that reaction may have an easier way than the one that is given, so the rate may be too low. Its calculated uptake is at least tenfold faster on O-covered Mo by r²SCAN+rVV10 and rev-vdW-DF2, but within tenfold on the two by optB88-vdW. It's over 1 s⁻¹ on both by all 3 methods."}}, "run_times": {"about": "Measured hours of all the calculations that this pair draws on, most of which other records share. A card is a GPU.", "programs": ["dft", "dft", "PET-MAD-S 1.6.0", "dft-python", "simple-dftd3 1.7"], "r²SCAN+rVV10": {"core_hours": 2127.51}, "rev-vdW-DF2": {"core_hours": 184.79}, "optB88-vdW": {"core_hours": 219.21}, "HSE06-D3(BJ)": {"core_hours": 4.04, "card_hours": 0.14}, "ωB97M-V": {"core_hours": 6.77, "card_hours": 0.16}, "searches, and other runs": {"core_hours": 428.39, "card_hours": 0.2}}}